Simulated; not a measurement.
{"formula": "Pu2H2IBr3", "space_group": "P3m1", "property": "relaxed structure and formation energy", "method": {"name": "r²SCAN+rVV10", "program": "dft", "known_error": "On compounds of Pa to Cm in our tests, with or without rVV10, it missed over 50 measured formation enthalpies by 0.07 to 0.08 eV per atom and 147 volumes by 2.2% on average."}, "notes": ["A learned potential took the relaxation's first steps, and DFT finished it. No distortion of lower symmetry was looked for, except any that an order of spins or orbitals brings, so the crystal may be unstable against one.", "The hull is built from a list of measured and predicted phases of these elements, in the same method. Most of those were relaxed by a learned potential and then loosely by DFT, which in a few left the potential's cell as it was.", "In our tests the cohesive energies of Th to Cm missed by up to 1 eV per atom.", "The density takes Pu's mass number as 244.", "The formation energy leaves out zero-point energy, which matters with so much hydrogen.", "A label such as Pu1 counts that element's sites, in the structure's order.", "Our list of phases has no other structure of this formula, so none was compared.", "A partly filled 5f shell has several states in r²SCAN, and a calculation can end in one that is up to 0.1 eV per atom above the lowest, with another gap and another ranking of the magnetic orders.", "The moments on plutonium are the spins alone, without the orbital moment, which opposes the spin and is usually as large or larger. The real moments on plutonium, and their order, may be quite different, or they may vanish. With five 5f electrons plutonium's real moment is about 1 μB at most, and with six it is zero, so a larger spin here doesn't mean a larger real moment.", "Plutonium has no stable isotope, so this crystal is radioactive.", "r²SCAN+rVV10 can choose the wrong magnetic order, or give one to a crystal that really has none."], "caution": "Some of these results are doubtful; see the notes after them.", "structure": {"cell": {"a": 3.972, "c": 14.331}, "sites": [["Pu", "1a", 0, 0, 0], ["Pu", "1a", 0, 0, 0.4835], ["H", "1b", "1/3", "2/3", 0.485], ["H", "1c", "2/3", "1/3", 0.9971], ["I", "1b", "1/3", "2/3", 0.8472], ["Br", "1b", "1/3", "2/3", 0.1337], ["Br", "1c", "2/3", "1/3", 0.3493], ["Br", "1c", "2/3", "1/3", 0.618]], "relaxed_in": "r²SCAN+rVV10", "before_relaxation": {"source": "a calculated one from the Open Quantum Materials Database", "space_group": "P3m1", "cell": {"a": 3.941, "c": 14.857}, "sites": [["Pu", "1a", 0, 0, 0], ["Pu", "1a", 0, 0, 0.4908], ["H", "1b", "1/3", "2/3", 0.4915], ["H", "1c", "2/3", "1/3", 0.9966], ["I", "1b", "1/3", "2/3", 0.8541], ["Br", "1b", "1/3", "2/3", 0.1288], ["Br", "1c", "2/3", "1/3", 0.3616], ["Br", "1c", "2/3", "1/3", 0.6207]]}}, "values": {"formation_energy_eV_per_atom": -1.463, "energy_above_hull_meV_per_atom": 3, "cohesive_energy_eV_per_atom": 3.71, "band_gap_eV": 0.47, "gap_is_direct": false, "least_direct_gap_eV": 0.49, "density_g_per_cm3": 7.27, "volume_Å3_per_atom": 24.48, "magnetic_order": "antiferromagnetic", "kind_of_order_is_decided_in_this_method": false, "net_moment_μB_per_formula_unit": 0.0, "dimensions_of_bonding": 2, "is_polar": true, "nearest_neighbours_Å": {"Pu–H": 2.29, "H–Br": 2.98, "Pu–Br": 2.99, "H–I": 3.14}, "neighbours": {"Pu1": "3 H at 2.29 Å, 3 Br at 2.99 Å and 3 I at 3.17 Å", "Pu2": "3 H at 2.29 Å and 6 Br (3 at 2.99 and 3 at 3.00 Å)", "H1 and H2": "3 Pu at 2.29 Å", "I": "3 H at 3.14 Å and 3 Pu at 3.17 Å", "Br1 and Br2": "3 Pu at 2.99 Å", "Br3": "3 H at 2.98 Å and 3 Pu at 3.00 Å"}, "shortest_distances_of_other_pairs_Å": {"Pu–Pu": 3.97}, "lowest_mixture_of_other_formulas": [{"formula": "PuHBr2", "space_group": "R3m", "share_of_atoms": 0.75, "formation_energy_eV_per_atom": -1.549, "structure_is_from": "Alexandria"}, {"formula": "PuHI2", "space_group": "R3m", "share_of_atoms": 0.25, "formation_energy_eV_per_atom": -1.219, "structure_is_from": "Alexandria"}], "energy_above_that_mixture_meV_per_atom": 3}, "notes_on_the_results": {"notes": ["Through its 3 H, 3 I and 3 Br, Pu1 shares faces with 6 Pu. Through its 3 H and 6 Br, Pu2 shares faces with 6 Pu.", "The strongest bonds, judged by their lengths, form layers, and the shortest contact between those is Br–Br at 3.85 Å.", "The formation energy is relative to distorted δ-Pu (not its usual form, antiferromagnetic in r²SCAN+rVV10, unlike the real metal), H₂ molecules, solid I₂ and solid Br₂.", "The magnetic order is undecided, since the lowest states are too close to rank with confidence.", "The gap depends on the order: in r²SCAN+rVV10 and on the same k-points, another state, with a net moment of 5.0 μB per formula unit, has a gap that is 0.18 eV narrower.", "In its magnetic order, a distortion shifts atoms by up to 0.02 Å, which is averaged out in the structure that is given. Before that averaging, Pu2 has 3 H (1 at 2.27 and 2 at 2.30 Å).", "Its gap is called direct or indirect in the zone of the magnetic cell, which is twice as large as the crystal's primitive cell and folds its bands. r²SCAN puts the filled 5f levels of plutonium too high and the empty ones too low, so the real gap may be much wider than r²SCAN's, as it was by 1.5 to 2 eV in our tests of three dioxides. Spin–orbit coupling, which is left out, splits the 5f bands of plutonium, and may change the band gap markedly.", "Its bands and formation energy have no values with spin–orbit coupling, since the further runs for that didn't find the crystal's gap again, even without the coupling. In r²SCAN+rVV10 their gaps are 0.25 eV with it and 0.42 eV without it, on their own k-mesh."]}, "run_times": {"relaxation_and_ground_state": ["The learned potential PET-OMat, first guess at the structure, which DFT may not use (8 atoms): 8 s on 4 vCPUs (AMD EPYC).", "r²SCAN+rVV10 single point, 4 runs (8 atoms, spin-polarised): from 2.1 min (72 k-points) to 5.9 min (225 k-points, light settings) on 4 vCPUs (Intel Xeon), summing to 14 min.", "r²SCAN+rVV10 single point, 17 runs (spin-polarised): from 26 s (16 atoms, 144 k-points, light settings) to 50 min (32 atoms, 48 k-points) on 16 vCPUs, summing to 1.9 h.", "r²SCAN+rVV10 relaxation, 10 runs (spin-polarised): from 2.6 min (8 atoms, 588 k-points, 8 steps) to 76 min (32 atoms, 72 k-points, 5 steps) on 16 vCPUs, summing to 2.9 h.", "r²SCAN+rVV10 relaxation, 3 runs (spin-polarised): from 14 min (16 atoms, 96 k-points, 6 steps) to 63 min (32 atoms, 48 k-points, 6 steps) on 32 vCPUs (Intel Xeon), summing to 2.1 h.", "r²SCAN+rVV10 relaxation, with its SCF unconverged (16 atoms, 48 k-points, spin-polarised): 6.2 min on 16 vCPUs (Intel Xeon).", "r²SCAN+rVV10 single point with band energies, 3 runs (16 atoms, spin-polarised): from 88 s (30 k-points, bands at 14 k-points) to 9.2 min (144 k-points, bands at 110 k-points) on 16 vCPUs, summing to 17 min.", "r²SCAN+rVV10+SOC single point with band energies, 2 runs (16 atoms, 30 k-points): 5.0 min (bands at 14 k-points) and 55 min (with a search for the band edges over many further k-points) on 16 vCPUs.", "Together these used 168 vCPU-hours."]}}